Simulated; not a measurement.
{"formula": "Ba6Te3SeS2", "space_group": "C2/m", "property": "phonon spectrum", "method": {"name": "harmonic phonons by finite displacements in r²SCAN+rVV10", "program": "The DFT code for the forces and phonopy 4.13 for the interpolation, with our own scripts for the force constants and sums", "known_error": "In our tests of r²SCAN on insulators without moments, the highest optical frequency at Γ, without any longitudinal shift, was typically 1.3% from the measured one (91 crystals) and the entropy at 298 K 1.2% (62), with nine in ten within about 6 and 4%, but one soft polar mode was 30% too low."}, "notes": ["The force constants are from frozen waves at 6 distinct wavevectors, on a superlattice that is at least 16 Å across.", "The LO–TO splitting is from Born charges and ε∞ found by perturbation theory with r²SCAN.", "The optical frequencies at Γ are without the shift of the longitudinal modes.", "The sums over the modes are given whether or not the crystal survives to each temperature, and leave out anharmonicity and thermal expansion.", "An instability between the calculated wavevectors could be missed, as could a weak one to a uniform strain.", "The Debye temperature is that of a Debye spectrum with the same mean frequency, and can lie far from the usual one, which rests on the sound waves.", "The dispersion's lines are in the reciprocal axes of the conventional cell, and run from Γ up to the wave that doubles the primitive cell. A point with * is interpolated, which is least sure for the lowest branches, and can make a real mode imaginary. At ζ = 0 the longitudinal modes have their shift for that direction.", "Wavevectors q are in the reciprocal axes of the conventional cell. After ≡ comes the shortest equivalent one.", "The values leave out spin–orbit coupling.", "The remaining notes are on the crystal's structure and ground state.", "The gap in r²SCAN+rVV10 is typically 20 to 30% too narrow, by our tests.", "With spin–orbit coupling a gap in r²SCAN+rVV10 is usually too narrow, so it needn't be nearer the real one than the gap without."], "structure": {"cell": {"a": 8.233, "b": 14.259, "c": 8.277, "beta": 109.37}, "sites": [["Ba", "4i", 0.2376, 0, 0.729], ["Ba", "8j", 0.246, 0.3306, 0.73], ["Te", "2a", 0, 0, 0], ["Te", "4g", 0, 0.3351, 0], ["Se", "2d", 0, 0.5, 0.5], ["S", "4h", 0, 0.167, 0.5]], "relaxed_in": "r²SCAN+rVV10", "starting_structure": "a calculated one from the Alexandria database"}, "values": {"has_imaginary_modes": false, "highest_frequency_cm-1": 207, "optical_frequencies_at_gamma_cm-1": [59, 62, 65, 67, 67, 68, 74, 74, 77, 80, 90, 93, 93, 94, 99, 99, 101, 105, 105, 107, 110, 112, 113, 114, 117, 119, 124, 151, 155, 156, 168, 170, 171], "highest_longitudinal_frequency_at_gamma_cm-1": 207, "frequencies_at_zone_boundary_cm-1": {"q = (1, 0, 0) ≡ (0, 1, 0)": [38, 39, 48, 50, 56, 57, 64, 66, 71, 72, 73, 74, 77, 80, 83, 91, 97, 97, 97, 98, 102, 106, 109, 111, 115, 115, 118, 119, 124, 127, 149, 156, 163, 173, 175, 196], "q = (1/2, 1/2, 0)": [41, 41, 52, 52, 55, 60, 62, 63, 71, 74, 76, 80, 81, 82, 83, 90, 93, 97, 98, 101, 102, 105, 108, 111, 114, 115, 115, 117, 122, 127, 150, 157, 165, 171, 179, 192], "q = (1/2, 1/2, 1/2)": [44, 46, 48, 49, 51, 52, 54, 55, 70, 71, 73, 75, 77, 85, 89, 93, 96, 97, 100, 104, 104, 107, 108, 110, 112, 114, 117, 119, 124, 126, 150, 158, 166, 168, 176, 185], "q = (0, 0, 1/2)": [45, 46, 52, 52, 61, 62, 63, 64, 65, 70, 70, 75, 78, 79, 92, 93, 95, 96, 96, 102, 103, 105, 106, 107, 112, 113, 118, 118, 118, 147, 151, 156, 156, 171, 171, 207], "q = (1, 0, 1/2) ≡ (0, 1, 1/2)": [46, 47, 48, 48, 53, 55, 58, 64, 66, 66, 71, 80, 82, 89, 93, 94, 96, 98, 102, 103, 103, 105, 105, 106, 112, 114, 117, 121, 122, 123, 150, 161, 163, 172, 179, 180]}, "dispersion_cm-1": {"(ζ, 0, 0)": {"ζ = 0": [0, 0, 0, 59, 62, 65, 67, 67, 68, 73, 74, 77, 80, 90, 93, 94, 97, 99, 100, 101, 105, 105, 107, 111, 112, 113, 115, 117, 124, 132, 151, 156, 166, 170, 171, 200], "ζ = 1/2*": [46, 47, 48, 49, 56, 58, 64, 66, 68, 68, 73, 74, 75, 91, 92, 93, 95, 95, 99, 99, 101, 106, 108, 108, 112, 114, 117, 118, 121, 128, 148, 158, 161, 176, 177, 194], "ζ = 1": [38, 39, 48, 50, 56, 57, 64, 66, 71, 72, 73, 74, 77, 80, 83, 91, 97, 97, 97, 98, 102, 106, 109, 111, 115, 115, 118, 119, 124, 127, 149, 156, 163, 173, 175, 196]}, "(0, ζ, 0)": {"ζ = 0": [0, 0, 0, 59, 62, 65, 67, 67, 68, 73, 74, 77, 80, 90, 93, 94, 98, 99, 101, 102, 105, 105, 107, 110, 112, 113, 114, 119, 124, 131, 151, 155, 168, 170, 171, 200], "ζ = 1/2*": [20, 31, 40, 53, 54, 62, 65, 67, 72, 72, 74, 75, 77, 77, 89, 94, 97, 98, 101, 103, 104, 105, 108, 111, 114, 115, 118, 119, 121, 129, 151, 154, 166, 171, 173, 198], "ζ = 1": [38, 39, 48, 50, 56, 57, 64, 66, 71, 72, 73, 74, 77, 80, 83, 91, 97, 97, 97, 98, 102, 106, 109, 111, 115, 115, 118, 119, 124, 127, 149, 156, 163, 173, 175, 196]}, "(0, 0, ζ)": {"ζ = 0": [0, 0, 0, 59, 62, 65, 67, 67, 68, 73, 74, 78, 80, 90, 93, 93, 94, 99, 100, 101, 105, 106, 107, 112, 113, 113, 117, 119, 124, 133, 151, 155, 156, 170, 171, 207], "ζ = 1/4*": [25, 26, 36, 61, 61, 64, 65, 66, 67, 69, 70, 78, 78, 92, 92, 94, 96, 97, 99, 101, 104, 105, 106, 107, 112, 113, 118, 118, 119, 142, 151, 155, 156, 170, 171, 207], "ζ = 1/2": [45, 46, 52, 52, 61, 62, 63, 64, 65, 70, 70, 75, 78, 79, 92, 93, 95, 96, 96, 102, 103, 105, 106, 107, 112, 113, 118, 118, 118, 147, 151, 156, 156, 171, 171, 207]}}, "density_of_states": {"bin_width_cm-1": 20, "percent_of_modes": [0, 3, 13, 19, 17, 25, 6, 6, 8, 3, 0]}, "mean_frequency_cm-1": 100, "mean_frequency_by_element_cm-1": {"Ba": 84, "Te": 87, "Se": 107, "S": 161}, "debye_temperature_of_the_mean_frequency_K": 191, "widest_gap_cm-1": 0, "zero_point_energy_meV_per_atom": 18.5, "vibrational_free_energy_meV_per_atom": {"50 K": 17, "100 K": 10, "200 K": -20, "298 K": -62, "600 K": -235, "1000 K": -524}, "vibrational_entropy_J_per_K_mol_atoms": {"50 K": 8.1, "100 K": 20.3, "200 K": 35.9, "298 K": 45.6, "600 K": 62.8, "1000 K": 75.5}, "isochoric_heat_capacity_J_per_K_mol_atoms": {"50 K": 13.6, "100 K": 20.8, "200 K": 23.8, "298 K": 24.4, "600 K": 24.8, "1000 K": 24.9}, "isochoric_specific_heat_at_298_K_J_per_g_K": 0.217, "mean_on_site_force_constant_N_per_m": {"Ba": 64, "Te": 63, "Se": 57, "S": 50}, "rms_displacement_along_one_axis_at_298_K_Å": {"Ba": 0.109, "Te": 0.11, "Se": 0.111, "S": 0.114}, "rms_displacement_along_one_axis_at_0_K_Å": {"Ba": 0.041, "Te": 0.042, "Se": 0.047, "S": 0.059}, "rms_displacement_by_axis_at_298_K_Å": {"Ba": {"a": 0.109, "b": 0.11, "c": 0.109}, "Te": {"a": 0.111, "b": 0.112, "c": 0.108}, "Se": {"a": 0.11, "b": 0.111, "c": 0.112}, "S": {"a": 0.114, "b": 0.114, "c": 0.115}}}, "ground_state": {"method": "r²SCAN+rVV10", "program": "dft", "energy_above_hull_meV_per_atom": 26, "magnetic_order": "none"}, "notes_on_the_results": {"notes": ["The zone's boundary is listed only where a wave doubles the cell. The softest mode there has 58% of its kinetic energy on Ba and 31% on Te.", "The spectrum has no gap wider than 6 cm⁻¹."]}, "run_times": {"this_property": ["r²SCAN+rVV10 single point (12 atoms, 4×4×4 k-mesh): 34 s on 4 vCPUs (AMD EPYC).", "r²SCAN+rVV10 single point, 98 runs: from 12 s (12 atoms, 4×4×4 k-mesh) to 43 s (24 atoms, 32 k-points) on 16 vCPUs, summing to 41 min.", "r²SCAN DFPT permittivity and Born charges with their ground state (12 atoms, 32 k-points, further k-points of its own for the field's response): 34 s on 16 vCPUs (AMD EPYC).", "phonopy, phonon spectrum and thermal properties from given force constants (12 atoms): 3 s on 4 vCPUs (AMD EPYC).", "phonopy, phonon density of states from given force constants (12 atoms): 2 s on 4 vCPUs (AMD EPYC).", "phonopy, phonon dispersion from given force constants (12 atoms): 2 s on 4 vCPUs (AMD EPYC).", "Together these used 11 vCPU-hours."]}}